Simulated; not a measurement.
{"formula": "Sr2CuO2I", "space_group": "R-3m", "property": "orbital make-up of the electronic states", "method": {"name": "r²SCAN, with Löwdin's projections of the states", "program": "our DFT code", "known_error": "In our tests on 61 crystals, our DFT code and VASP agreed within 0.05 eV on a centre and 1 point on a share nine times in ten, but another choice of orbitals often changes a share by 10 to 60% of itself, and typically moves a centre by 0.1 eV, or by 0.3 for an early metal's d and 0.7 for a metal's p."}, "notes": ["Our DFT code projects the states on free atoms' orbitals, made orthogonal by Löwdin's method, and our own script averages over energy, so counts and shares are approximate.", "A shell's centre is the mean energy of the middle 80% of its filled states, over all its element's atoms, and its marks are the means around their 10% and 90% points. Its count includes its share of the bonds, so a formally empty shell has one too.", "What a shell has below the lowest energy that is counted, as in the 2s bands of N, O and F, is left out, so its count can be short.", "Energies are from the valence-band top, and states are counted down to −12 eV. A shell may have gaps between its marks, so its centre is a mean and needn't be a level. Weight in a distant band can pull a mark far out, and the centre too.", "The shares of the highest filled and the lowest empty state are means over any states that are degenerate with them. Those within 0.3 eV can differ, since a flatter band nearby can outweigh that state.", "The rest of the states lies in shells that aren't named, such as most elements' outer s, or in no orbital, as between the atoms. Most metals' empty p shells aren't projected on, so their neighbours' counts and shares take in part of that weight.", "The empty d shell of Sr is projected on for the shares, and not for the counts.", "The d shell of Sr is wide enough to take in part of the neighbours' states, so its weight in the filled states can be too high.", "These states are calculated without spin–orbit coupling, which would split I 5p.", "The remaining notes are on the crystal's structure and ground state.", "r²SCAN binds monovalent Cu in oxides too weakly against divalent Cu and the metal, by about 0.1 eV for each Cu atom in our test against measurement. So it makes Cu₂O unstable against CuO and Cu, though the real one is stable.", "r²SCAN puts Cu's and Ag's filled d levels too high, so such a compound's gap is typically 0.8 to 1.5 eV too narrow, and can close."], "values": {"filled_shells": {"Cu 3d": {"electrons_per_atom": 9.5, "centre_eV": -1.26, "lower_mark_eV": -3.4, "upper_mark_eV": -0.1}, "O 2p": {"electrons_per_atom": 5.3, "centre_eV": -2.57, "lower_mark_eV": -4.0, "upper_mark_eV": -0.4}, "I 5p": {"electrons_per_atom": 5.7, "centre_eV": -2.48, "lower_mark_eV": -3.5, "upper_mark_eV": -1.4}}, "shares_within_0.3_eV_of_the_valence_band_top_percent": {"Cu 3d": 59, "O 2p": 34, "Sr 4d": 4, "I 5p": 1, "the rest": 2}, "shares_within_0.3_eV_of_the_conduction_band_bottom_percent": {"Sr 4d": 49, "O 2p": 11, "Cu 3d": 4, "I 5p": 2, "the rest": 34}, "shares_of_the_highest_filled_state_percent": {"Cu 3d": 56, "O 2p": 40, "Sr 4d": 2, "the rest": 2}, "shares_of_the_lowest_empty_state_percent": {"Sr 4d": 63, "O 2p": 10, "the rest": 27}}, "structure": {"cell": {"a": 4.102, "c": 29.565}, "sites": [["Sr", "6c", 0, 0, 0.2522], ["Cu", "3a", 0, 0, 0], ["O", "6c", 0, 0, 0.0606], ["I", "3b", 0, 0, 0.5]], "relaxed_in": "r²SCAN", "starting_structure": "a calculated one, made by putting other elements into a structure from the Materials Project or the Crystallography Open Database and relaxing it with the learned potential PET-OMat"}, "ground_state": {"method": "r²SCAN", "program": "our DFT code", "energy_above_hull_meV_per_atom": 14, "magnetic_order": "none"}, "run_times": {"this_property": ["Our DFT code, r²SCAN single point with density of states, 2 runs (6 atoms, 7×7×7 k-mesh, 16×16×16 k-mesh for the density of states): 12 to 20 s each on 16 vCPUs.", "Of these, the runs added for the analysis of the shells (methods run: r²SCAN) used 3.2 vCPU-minutes.", "Of these, the runs added for the analysis of the band edges (methods run: r²SCAN) used 5.3 vCPU-minutes.", "A calculation may also rest on runs that weren't added for it."]}}